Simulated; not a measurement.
{"formula": "Rb2CaCu2Cl6", "space_group": "C2/m", "property": "refractive index and optical absorption", "method": {"name": "r²SCAN+rVV10 by independent particles, moved to HSE06's gap, without excitons, local fields, phonons or spin–orbit coupling", "program": "dft", "known_error": "In our tests on 54 crystals with direct gaps over 1.2 eV, it missed the refractive index measured below the gap by 3% on average, while Abbe numbers were about a quarter too high, and absorption near the edge was often only half the measured."}, "notes": ["The onsets rest on HSE06's gap, which is too narrow in such halides, and leave out excitons, which lower a real edge and so take back part of that error. In our tests on five, that gap lay from 1.5 eV under the measured edge of absorption to 0.3 above it.", "The remaining notes are on the crystal's structure and ground state.", "r²SCAN binds monovalent Cu in halides too weakly against divalent Cu and the metal, by 0.3 to 0.5 eV for each Cu atom in our tests against measurement. So it makes the real CuCl, CuBr and CuI unstable, and halides with less Cu too stable.", "r²SCAN+rVV10 puts Cu's and Ag's filled d levels too high, so such a compound's gap is typically 1 to 2 eV too narrow, and can close."], "structure": {"cell": {"a": 12.698, "b": 7.311, "c": 7.489, "beta": 121.3}, "sites": [["Rb", "4i", 0.2326, 0, 0.7115], ["Ca", "2a", 0, 0, 0], ["Cu", "4i", 0.4478, 0, 0.2968], ["Cl", "4i", 0.2458, 0, 0.1628], ["Cl", "8j", 0.0465, 0.247, 0.3007]], "relaxed_in": "r²SCAN+rVV10", "starting_structure": "a calculated one from the Alexandria database"}, "values": {"refractive_index_at_long_wavelengths": 1.7, "electronic_permittivity": 2.9, "refractive_index_at_589_nm": 1.73, "refractive_index_at_589_nm_by_polarisation": {"at 5° from c": 1.72, "along b": 1.73, "nearly perpendicular to the bc plane": 1.75}, "birefringence_at_long_wavelengths": 0.031, "birefringence_at_589_nm": 0.03, "abbe_number": 34, "onset_of_direct_absorption_at_1_per_μm_eV": 4.42, "onset_above_band_gap_eV": 0.23, "onset_of_direct_absorption_at_10_per_μm_eV": 4.96, "direct_absorption_at_589_nm_per_μm": 0, "efficiency_of_an_ideal_solar_cell_0.5_μm_thick_by_direct_absorption_percent": 0.0}, "ground_state": {"method": "r²SCAN+rVV10", "program": "dft", "energy_above_hull_meV_per_atom": 46, "magnetic_order": "none"}, "notes_on_the_results": {"notes": ["Every transition is moved up by 1.41 eV, which makes the least direct gap 4.26 eV, as in HSE06. The band gap in HSE06 is 4.19 eV, and without phonons nothing is absorbed between the two.", "The transition across r²SCAN+rVV10's least direct gap, at Γ, is forbidden or nearly so: its Kane energy 2|p|²/m is under 0.01 eV. The first transition at that point whose mean Kane energy is 1 eV or more lies 1.89 eV higher.", "Some polarisation reaches 1 per μm at 4.33 eV, and at 4.71 eV all of them do, a spread of 0.38 eV. The first polarisation lies along b and the last perpendicular to the ab plane, 90° apart.", "Up to 11 eV, the mean ε₂, smoothed by 0.1 eV, has 5 peaks, of which the lowest in energy and the most prominent are 1.4 at 5.2 eV, 1.6 at 6.3 eV, 4.0 at 9.1 eV and 3.7 at 10.7 eV."]}, "run_times": {"this_property": ["HSE06 single point with band energies (11 atoms, 36 k-points, bands at 4 k-points): 26 s on 16 vCPUs (Intel Xeon).", "r²SCAN+rVV10 single point with independent-particle optics (11 atoms, 60 k-points, 113 bands, k·p interpolation between the k-points): 50 s on 4 vCPUs (Intel Xeon).", "r²SCAN+rVV10 single point with independent-particle optics (11 atoms, 60 k-points, 1 k-point for the optics, 29 empty bands): 25 s on 4 vCPUs (Intel Xeon).", "Together these used 12 vCPU-minutes."]}}